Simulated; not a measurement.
{"formula": "Mg2Rh3Sb2", "space_group": "R3m", "property": "surface energy and work function", "of": {"face": "(0 0 0 1)", "terminations": ["Sb, with Rh at 1.06 Å beneath it as cut", "Mg, with Rh at 1.12 Å and Sb at 1.83 Å beneath it as cut"]}, "method": {"name": "r²SCAN on a slab", "program": "dft", "known_error": "In our r²SCAN tests, work functions were 0.2 eV too low on average and up to 0.7 (37 faces of 16 crystals), and five elements' mean surface energies within 21% of measurement; compounds' are untested."}, "notes": ["The surface stress is rough: in our test on one face of a metal, it went from 0.8 to 1.9 N/m with the mesh and the thickness.", "The cut breaks 17.7 Mg–Sb (3.02 Å), 5.9 Mg–Rh (2.68 Å) and 5.9 Rh–Sb (2.74 Å) bonds per nm², for the two new faces together.", "The slab's two sides differ, so its energy and stress are their means, and any pair of numbers is in the order of the terminations.", "The slab is bare and stoichiometric. A learned potential (PET-OMat) chose its cut and starting positions, from which r²SCAN relaxed it, with its middle held. A reconstruction may have been missed, and no other thickness was tried.", "The values leave out spin–orbit coupling."], "values": {"mean_surface_energy_J_per_m2": 1.07, "work_function_eV": [4.76, 3.48], "mean_tensile_surface_stress_averaged_over_directions_N_per_m": 0.8, "outer_atoms_move_out_from_slab_middle_A": [{"Sb": -0.07}, {"Mg": -0.05}]}, "structure": {"cell": {"a": 4.418, "c": 21.515}, "sites": [["Mg", "3a", 0, 0, 0], ["Mg", "3a", 0, 0, 0.4872], ["Rh", "3a", 0, 0, 0.1246], ["Rh", "3a", 0, 0, 0.6145], ["Rh", "3a", 0, 0, 0.8711], ["Sb", "3a", 0, 0, 0.2481], ["Sb", "3a", 0, 0, 0.7419]], "relaxed_in": "r²SCAN", "starting_structure": "a guess, made by putting other elements into another crystal's structure, and relaxing or resizing it with learned potentials", "slab": {"atoms": 14, "thickness_A": 14.3, "surface_cell": {"a": 4.42, "b": 4.42, "gamma": 120.0}}}, "ground_state": {"method": "r²SCAN", "program": "dft", "energy_above_hull_meV_per_atom": 0, "magnetic_order": "none"}, "run_times": {"this_property": ["The learned potential PET-OMat, first guess at the structure, which DFT may not use (7 atoms): 9 s on 4 vCPUs (AMD EPYC).", "The learned potential PET-OMat, screening and relaxations of candidate slabs, 3 runs (at most 112 atoms): from 48 s (1 face) to 2.1 min (14 faces) on 16 vCPUs, summing to 3.8 min.", "r²SCAN relaxation in a fixed cell, 5 runs (cell with vacuum): from 17 s (14 atoms, 81 k-points, 5 steps) to 1.9 min (56 atoms, 25 k-points, 5 steps) on 16 vCPUs, summing to 5.4 min.", "r²SCAN single point, 4 runs: from 49 s (14 atoms, 169 k-points, cell with vacuum) to 5.9 min (7 atoms, 1,872 k-points) on 4 vCPUs (Intel Xeon), summing to 13 min.", "r²SCAN single point, 6 runs: from 1.8 min (14 atoms, 1,008 k-points) to 5.7 min (56 atoms, 56 k-points, cell with vacuum) on 16 vCPUs (Intel Xeon), summing to 18 min.", "Together these used 8.0 vCPU-hours.", "These runs were for 5 cuts of its faces together."]}}